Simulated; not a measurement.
{"formula": "C8H14CaCl2N6O4", "space_group": "P-1", "property": "spin–orbit splittings at the band edges", "method": {"name": "r²SCAN with spin–orbit coupling", "program": "dft", "known_error": "In our tests on 11 semiconductors with no atom heavier than tellurium, r²SCAN's split-off energies were typically 5% under the measured ones (in Carrier and Wei, arXiv:cond-mat/0403409), while its gaps are usually too narrow, and its spin splittings have had only one test against measurement (Sakano et al., arXiv:1205.3005)."}, "notes": ["The bands, and so the gap, were made self-consistent with spin–orbit coupling, with no atom moved.", "The crystal has an inversion, which with time reversal keeps every level twofold, so no band's spins are split.", "Coordinates of k are in the reciprocal axes of the conventional cell.", "The remaining notes are on the crystal's structure and ground state.", "In a crystal of molecules, the gap in r²SCAN+rVV10 was typically 35 to 45% narrower than by G₀W₀ in our tests."], "structure": {"cell": {"a": 9.283, "b": 9.521, "c": 9.548, "alpha": 85.53, "beta": 90.58, "gamma": 62.7}, "sites": [["Ca", "2i", 0.0144, 0.1867, 0.3856], ["C", "2i", 0.2918, 0.8886, 0.4958], ["C", "2i", 0.3317, 0.5048, 0.7703], ["C", "2i", 0.3735, 0.3061, 0.9556], ["C", "2i", 0.4031, 0.2072, 0.6003], ["C", "2i", 0.4151, 0.6342, 0.1158], ["C", "2i", 0.4338, 0.3049, 0.5083], ["C", "2i", 0.4646, 0.9431, 0.3545], ["C", "2i", 0.4684, 0.7279, 0.0286], ["O", "2i", 0.0119, 0.7019, 0.4003], ["O", "2i", -0.0113, 0.1135, 0.1595], ["O", "2i", 0.1534, 0.9329, 0.5444], ["O", "2i", 0.2374, 0.6039, 0.6749], ["N", "2i", 0.2737, 0.4237, 0.8589], ["N", "2i", 0.263, 0.6556, 0.1007], ["N", "2i", 0.3159, 0.9875, 0.4026], ["N", "2i", 0.4152, 0.7415, 0.5374], ["N", "2i", 0.4865, 0.4766, 0.7846], ["N", "2i", 0.4844, 0.0469, 0.2653], ["H", "2i", 0.0349, 0.2307, 0.6879], ["H", "2i", 0.0501, 0.9656, 0.8501], ["H", "2i", 0.0506, 0.5943, 0.3727], ["H", "2i", 0.0619, 0.1024, 0.0834], ["H", "2i", 0.1541, 0.4518, 0.8453], ["H", "2i", 0.1864, 0.731, 0.0221], ["H", "2i", 0.229, 0.5823, 0.1573], ["H", "2i", 0.2825, 0.2406, 0.6355], ["H", "2i", 0.318, 0.2443, 1.0151], ["H", "2i", 0.3427, 0.4216, 0.4669], ["H", "2i", 0.3879, 0.6693, 0.6054], ["H", "2i", 0.3891, 0.1564, 0.2434], ["H", "2i", 0.3847, 0.8225, 0.9541], ["H", "2i", 0.4072, 0.9846, 0.7787], ["Cl", "2i", 0.1234, 0.3911, 0.2471], ["Cl", "2i", 0.16, 0.1107, 0.881]], "relaxed_in": "r²SCAN+rVV10", "starting_structure": "a measured one from the Crystallography Open Database"}, "values": {"r²SCAN_gap_without_the_coupling_eV": 4.0, "r²SCAN_gap_with_the_coupling_eV": 4.0, "valence_top_at": "zone-boundary point k = (0, 0.5, 0.5)", "conduction_bottom_at": "zone-boundary point k = (0, 0, 0.5)", "valence_spin_splitting_meV": 0, "valence_spin_splitting_coefficient_α_eV_Å": 0, "conduction_spin_splitting_meV": 0, "conduction_spin_splitting_coefficient_α_eV_Å": 0}, "ground_state": {"method": "r²SCAN+rVV10", "program": "dft", "energy_above_hull_meV_per_atom": 106, "magnetic_order": "none"}, "notes_on_the_results": {"notes": ["Without the coupling, neither edge is a threefold level that lies clear of the other bands, so no split-off energy is given.", "The remaining notes are on the crystal's structure and ground state.", "Its volume ends 5% smaller than in the measured structure from which it began. The calculation leaves out thermal and zero-point expansion."]}, "run_times": {"this_property": ["r²SCAN single point, 2 runs (70 atoms): 22 s (18 k-points) and 35 s (60 k-points) on 16 vCPUs (Intel Xeon).", "r²SCAN single point with band energies, 3 runs (70 atoms, 18 k-points): from 21 s (bands at 15 k-points) to 56 s (bands at 77 k-points) on 16 vCPUs (Intel Xeon), summing to 2.1 min.", "r²SCAN+SOC single point with band energies (70 atoms, 18 k-points, with a search for the band edges over many further k-points): 59 s on 16 vCPUs (Intel Xeon).", "Together these used 65 vCPU-minutes."]}}